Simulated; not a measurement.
{"formula": "La2YScS4", "space_group": "P2/m", "property": "optical response and colour of a metal", "method": {"name": "r²SCAN", "program": "dft", "known_error": "In our tests on 21 metals, its reflectance near 633 nm missed the measured one by 4 percentage points in the median, but by 19 to 28 in copper, TiN and AuAl₂, and in an earlier test by 38 in VN."}, "notes": ["The spectrum is that of independent particles, without local fields or spin–orbit coupling. The free electrons' damping isn't calculated, but taken as 0.1 eV. The transitions between bands are smeared by 0.1 eV, and their lifetimes, which would smooth peaks and dips, are left out.", "A reflectance is a flat surface's at normal incidence, and the colour is that of its mirror reflection in daylight. They and ε are means over polarisations. The film is free-standing and has that mean ε, and the sunlight is AM1.5G. The sphere is far smaller than the wavelength, and a value for a range is a mean over photon energy.", "r²SCAN misplaces the f levels of La, so the transitions from or to them are unreliable.", "The lowest plasmon is taken as the first energy at which ε₁ rises through zero with an ε₂ under 2, or under 5 if that zero is sharp. The strongest peak of energy loss can lie far higher. Over 8 eV ε₁ often grazes zero, so the plasmon can be many eV wide, and another zero could have counted. Its energy hasn't been tested against measurement."], "values": {"unscreened_plasma_energy_of_free_electrons_eV": 5.16, "least_unscreened_plasma_energy_over_polarisations_eV": 5.02, "polarisation_of_plasmon_and_onset": "none, as they are those of the mean ε", "lowest_plasmon_eV": 12.23, "interband_onset_eV": null, "reflectance_percent": {"450 nm": 20, "550 nm": 44, "633 nm": 69, "650 nm": 73}, "permittivity_at_633_nm": {"ε1": -4.1, "ε2": 2.2}, "interband_ε2": {"0.5 eV": 54, "0.75 eV": 11, "1 eV": 4.2, "1.25 eV": 2.7, "1.5 eV": 2.1, "2 eV": 1.9, "3 eV": 1.8, "5 eV": 5.3}, "plasmonic_quality_−ε1/ε2_at_633_nm": 1.9, "colour_CIELAB": {"L*": 73, "a*": 13, "b*": 36, "C*": 39}, "sunlight_absorbed_by_an_opaque_piece_percent": 33, "daylight_through_a_10_nm_film_percent": 76, "width_of_hyperbolic_range_eV": 0.0, "absorption_of_a_small_sphere_in_water_um2_per_um3": {"400 to 700 nm": 51, "700 to 1350 nm": 6.1}, "mean_interband_ε2_from_800_to_2500_nm": 9.7}, "structure": {"cell": {"a": 6.804, "b": 3.929, "c": 7.052, "beta": 108.67}, "sites": [["La", "1a", 0, 0, 0], ["La", "1e", 0.5, 0.5, 0], ["Y", "1f", 0, 0.5, 0.5], ["Sc", "1g", 0.5, 0, 0.5], ["S", "2m", 0.2491, 0, 0.7228], ["S", "2n", 0.2686, 0.5, 0.2819]], "relaxed_in": "r²SCAN", "starting_structure": "a calculated one from the Alexandria database"}, "ground_state": {"method": "r²SCAN", "program": "dft", "energy_above_hull_meV_per_atom": 31, "magnetic_order": "none"}, "notes_on_the_results": {"notes": ["The free electrons' plasma energy is 5.16 eV (5.3 perpendicular to the ab plane, 5.1 along a and 5.0 along b). The mean ε₁ first rises through zero at 2.71 eV, but with an ε₂ of 2.4 that is too damped to count as a plasmon. With such a loss a zero counts only if its width is under a fifth of its energy, and this one's width is 1.84 eV. The lowest zero that is sharp, or has little loss, is the plasmon at 12.23 eV.", "Up to 8 eV, the mean ε₂ of the transitions between bands has a local peak of 2.4 at 2.6 eV. It is already over 1 at 0.3 eV, the lowest energy that is looked at, so no onset is given. A clear window, in which it stays under 1 just above the plasmon, is looked for only where the plasmon lies under 5 eV.", "At 633 nm, depending on the polarisation, the reflectance runs from 65 to 75%, a contrast of 10 points.", "Between 0.5 and 5 eV, a small sphere of it in water absorbs with its most prominent peak at 2.02 eV, where its cross-section for each volume is 102 μm² per μm³ and ε is −3.3 + 1.5i for the polarisation that absorbs most. The sphere's plasmon needs ε₁ near −3.5 and a small ε₂.", "From 2.51 eV to 2.81 eV, ε₁ is negative for one polarisation and positive for another. But to count as hyperbolic it has to be larger in size than ε₂ in both, and no such range is 0.05 eV wide. Within that stretch it comes nearest at 2.61 eV, where ε is −0.54 + 2.8i at 4° from a and 0.35 + 1.8i nearly perpendicular to the ab plane."]}, "run_times": {"this_property": ["r²SCAN single point with independent-particle optics (8 atoms, 336 k-points, 168-point k-mesh for the optics, 121 bands, k·p interpolation between the k-points): 2.1 min on 4 vCPUs (AMD EPYC)."]}}